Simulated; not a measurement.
{"formula": "SrAlSn", "space_group": "P6_3/mmc", "property": "relaxed structure and formation energy", "method": {"name": "r²SCAN", "program": "dft", "known_error": "On alloys and other crystals with few anions or none in our tests, it missed measured formation enthalpies by 0.05 eV per atom and volumes by 1.5% on average. Its competing phases and elements may have used any of our builds. Put on one zero, their energies agreed within 0.13 meV per atom in nine of ten, but about one magnetic run in fifty ended in another state."}, "notes": ["A learned potential took the relaxation's first steps, and DFT finished it. No distortion of lower symmetry was looked for, except any that an order of spins or orbitals brings, so the crystal may be unstable against one.", "The values with spin–orbit coupling rest on a further run, with no atom moved. All the others leave it out.", "The hull is built from a list of measured and predicted phases of these elements, in the same method. Most of those were relaxed by a learned potential and then loosely by DFT, which in a few left the potential's cell as it was.", "The states at the Fermi level are averaged over about 0.1 eV.", "A label such as Sr1 counts that element's sites, in the structure's order.", "The formation energy is relative to fcc Sr (ferromagnetic in r²SCAN, unlike the real metal; the moments lower that metal by about 8 meV per Sr atom), fcc Al and grey Sn.", "r²SCAN puts grey tin, the reference for Sn, about 0.1 eV per atom too far below white tin, the metal (against the real difference in Mehl et al., arXiv:2010.07168). So a metal's formation energy can be about 0.1 eV too high for each Sn atom, as our fit to measured intermetallics also finds, with a wide scatter. That changes its energy above the hull only where elemental Sn is a competing phase."], "caution": "Some of these results are doubtful; see the notes after them.", "values": {"formation_energy_eV_per_atom": -0.529, "energy_above_hull_meV_per_atom": 1, "cohesive_energy_eV_per_atom": 3.41, "band_gap_eV": 0.0, "states_at_fermi_level_per_eV_per_atom": 0.16, "unenhanced_sommerfeld_coefficient_mJ_per_K2_per_mol_of_atoms": 0.38, "density_g_per_cm3": 4.48, "volume_Å3_per_atom": 28.82, "magnetic_order": "none", "formation_energy_with_spin_orbit_eV_per_atom": -0.53, "band_gap_with_spin_orbit_eV": 0.0, "states_at_fermi_level_with_spin_orbit_per_eV_per_atom": 0.16, "dimensions_of_bonding": 3, "is_polar": false, "nearest_neighbours_Å": {"Al–Sn": 2.77, "Sr–Al": 3.18, "Sr–Sn": 3.45}, "neighbours": {"Sr1": "6 Sn at 3.45 Å and 6 Al at 3.97 Å", "Sr2": "6 Al at 3.18 Å and 6 Sn at 3.65 Å", "Al": "3 Sn at 2.77 Å, 6 Sr (3 at 3.18 and 3 at 3.97 Å) and 1 Al at 3.49 Å", "Sn": "3 Al at 2.77 Å and 6 Sr (3 at 3.45 and 3 at 3.65 Å)"}, "lowest_mixture_of_other_formulas": [{"formula": "SrSn", "space_group": "Cmcm", "share_of_atoms": 0.667, "formation_energy_eV_per_atom": -0.795, "structure_is_from": "the Materials Project"}, {"formula": "Al", "share_of_atoms": 0.333}], "energy_above_that_mixture_meV_per_atom": 1}, "structure": {"cell": {"a": 4.613, "c": 18.765}, "sites": [["Sr", "2a", 0, 0, 0], ["Sr", "2b", 0, 0, 0.25], ["Al", "4f", "1/3", "2/3", 0.157], ["Sn", "4f", "1/3", "2/3", 0.617]], "relaxed_in": "r²SCAN", "before_relaxation": {"source": "a calculated one from the Alexandria database", "space_group": "P6_3/mmc", "cell": {"a": 4.651, "c": 18.525}, "sites": [["Sr", "2a", 0, 0, 0], ["Sr", "2b", 0, 0, 0.25], ["Al", "4f", "1/3", "2/3", 0.1582], ["Sn", "4f", "1/3", "2/3", 0.6169]]}}, "notes_on_the_results": {"notes": ["Learned potentials relaxed some other structures of this formula and put them higher, and DFT didn't calculate them, so one may still be lower. The nearest is in space group P-6m2, and is estimated to lie about 30 meV per atom higher.", "The relaxed crystal is itself among the listed phases, one built by analogy with a form of SrGaSn.", "No moments survive from a start with parallel spins.", "Its electrons could fill whole bands, but these overlap the next by at least 0.71 eV."]}, "run_times": {"relaxation_and_ground_state": ["The learned potential PET-MAD, first guess at the structure, which DFT may not use (12 atoms): 14 s on 4 vCPUs (AMD EPYC).", "r²SCAN single point, 4 runs (12 atoms): from 12 s (128 k-points, light settings) to 16 s (363 k-points) on 4 vCPUs, summing to 56 s.", "r²SCAN relaxation (12 atoms, 128 k-points, 6 steps): 11 s on 16 vCPUs (Intel Xeon).", "r²SCAN single point with band energies (12 atoms, 243 k-points, bands at 78 k-points): 8 s on 16 vCPUs (AMD EPYC).", "r²SCAN single point with density of states (12 atoms, 98 k-points, 784-point k-mesh for the density of states): 8 s on 16 vCPUs (Intel Xeon).", "r²SCAN+SOC single point with density of states (12 atoms, 98 k-points, 784-point k-mesh for the density of states): 28 s on 16 vCPUs (Intel Xeon).", "Together these used 19 vCPU-minutes."]}}